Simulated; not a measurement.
{"fragment": "CH3C(C)CHC(C)CH3", "formula": "C7H7", "covered_by": "CN*, 2 in the cell, or 2.0 a nm²", "face": "Ru(0001)", "about": "Part of a network of reactions for the thermal atomic layer deposition of Ru on itself. The slab was cut from the crystal at rev-vdW-DF2's lattice (a = 2.711, c = 4.276 Å), and is 6.4 Å thick, with its lowest 50% of atoms held. In rev-vdW-DF2's tests of this slab with Cl, CO and an adatom, a finer k-mesh than the energies' moved an energy of adsorption by up to 0.01 eV (0.5%), a wider cell (where the site was the same) by 0.01 eV (0.6%), and more held layers by 0.07 eV (3.3%), where the percentages are of those energies' mean size.", "method": "Plane-wave PAW DFT in our DFT code. rev-vdW-DF2 made the structures and vibrations, from starts that learned potentials proposed, and r²SCAN+rVV10, optB88-vdW and RPBE are single points on those structures. optB88-vdW is close kin to rev-vdW-DF2, so their agreement shows little. RPBE has no dispersion, so it binds large fragments too weakly, to the slab and to each other. A star marks what is adsorbed. Energies are electronic, with no zero-point energy unless they say so. PET-MAD ran with D3 dispersion. The slab is Ru64, with its lowest 32 atoms held, in a cell of 1.02 nm² by 25 Å, with a dipole correction. Its k-mesh is 2×2 shifted for structures and 3×3 shifted for energies, which are extrapolated from a Gaussian smearing of 0.2 eV. Each energy had a search for lower electronic states. rev-vdW-DF2's also tested for a magnet, and the other methods have spin only where it found one. In a bond or a structure the slab's atoms are marked (s) and the layer's (l), and z is from the slab's highest atom under the layer alone. Atoms count as bonded within 1.22 times the sum of their covalent radii plus 0.1 Å, and hollows of different stacking aren't told apart. Wavenumbers are with the slab held still, so by the reduced mass the stretch of a bond to one of its atoms is too low, by up to about half where that atom is much the lighter. The layer is held still too, so the stretch of a heavy atom's bond to one of its light atoms can be several times too low. The layer's copies are spectators, and whatever the equation names is added to them. Every structure has that same count, which stay whole on the slab but are arranged anew, and its energy is taken against the layer alone, as its own search arranged it, which needn't be the lowest way. What is added can squeeze the spectators into the rest of a small cell, which can cost more than on a wide face at this coverage. Only a metal atom that is added, bare or in a complex, may bond to spectators, and not if one of its ligands is their like. Any other bond to one counts as another species, and so as another step. Whether such a layer would form, or last at a process's temperature, isn't tested here.", "the_layer_alone_in_rev-vdW-DF2": {"copies_by_their_bonds": {"C to 3 Ru; N to 2 Ru": 2}}, "known_errors": ["Against 9 binding energies of H, O and small molecules on Ru, Rh and Ir, derived from measurements, the mean absolute error was 0.33 eV (29% of the mean size) in rev-vdW-DF2, 0.49 (43%) in r²SCAN+rVV10, 0.33 (29%) in optB88-vdW and 0.29 (25%) in RPBE. In rev-vdW-DF2, all of them were too strong. RPBE's error is mostly that of NH₃ and two alkanes, which it binds too weakly or not at all. In rev-vdW-DF2, 7 differences between them of over 0.2 eV (0.61 on average) were 25% off, and 100% had the right sign. So rev-vdW-DF2 missed our pass mark (0.2 eV and 25%, with differences under 50% off and 85% right in sign). Trends between faces are barely tested. No measured case had a halogen, a precursor or a large ligand, or was on Mo or a compound.", "That check is of clean faces. Among spectators only two values were checked, water's binding among O on Ru and CO's barrier to burning among O on Rh (with 0.44 of a layer, against the measured 0.5), and the mean absolute error was 0.18 eV (20% of the mean size) in rev-vdW-DF2, 0.33 (37%) in r²SCAN+rVV10, 0.18 (21%) in optB88-vdW and 0.27 (30%) in RPBE. These are too few for a pass.", "A lower arrangement may exist. A fragment that is no step's reactant has seldom had such a start.", "Of 161 random states and tops on covered faces, a search twice as long from another seed found one lower by over 0.1 eV for 29 (18%), by 1.12 eV at most, and only a higher one for 25. It found one for 1 of the 2 that had none.", "In 14 random cases with no spin in the narrower cells, VASP's r²SCAN+rVV10 gave the saddles' heights over their two ends within 0.008 eV of this program's on average (1.0% of their mean size), and 0.04 eV at worst."], "search": "The learned potential PET-MAD relaxed 56 starts, and then 32 changes to the lowest. Some were set aside, as it bonded to a spectator (3 starts); it broke up (2 starts). Another learned potential relaxed the lowest again. DFT relaxed 5 of the proposed structures.", "reaction": "7 CH4(g) → CH3C(C)CHC(C)CH3* + 10.5 H2(g)", "its_energy_eV": {"covered": {"rev-vdW-DF2": 4.66, "r²SCAN+rVV10": 5.28, "optB88-vdW": 4.8, "RPBE": 7.27, "range": "2.61 eV, 47% of their mean size (0.62 eV without RPBE)", "signs": "agree"}, "clean": {"rev-vdW-DF2": 4.64, "r²SCAN+rVV10": 5.23, "optB88-vdW": 4.79, "RPBE": 7.14}}, "rise_from_the_clean_face_eV": {"rev-vdW-DF2": 0.03, "r²SCAN+rVV10": 0.05, "optB88-vdW": 0.01, "RPBE": 0.13, "range": "0.12 eV, of values near zero (0.04 eV without RPBE)", "signs": "too near zero to tell"}, "in_rev-vdW-DF2": {"bonded": "C to 3 Ru (×2); C to 1 Ru (×2)", "bonded_on_the_clean_face": "C to 3 Ru (×2); C to 1 Ru (×2)", "bonds_to_the_slab_Å": {"C1–Ru(s)": [1.99, 2.0, 2.09], "C2–Ru(s)": [2.26], "C9–Ru(s)": [2.26], "C10–Ru(s)": [1.99, 2.0, 2.1]}, "own_bonds_Å": {"C1–C2": 1.43, "C2–C3": 1.51, "C2–C7": 1.44, "C7–C9": 1.43, "C9–C10": 1.43, "C9–C11": 1.51}, "bader_charge_e": -0.88, "bader_charges_e": {"C1": -0.47, "C2": -0.05, "C3": 0.03, "C7": -0.06, "C9": -0.06, "C10": -0.48, "C11": 0.03}, "work_function_eV": {"the_layer_alone": 5.67, "with_it": 4.8}, "wavenumbers_cm-1": "115 125 140 168 186 197 236 274 311 382 443 452 483 536 568 588 658 876 905 912 985 993 1006 1010 1178 1203 1296 1328 1349 1354 1408 1411 1419 1426 1430 2912 2915 2971 2971 3012 3014 3031", "to_the_nearest_spectators_Å": ["H4–C(l) 2.89", "H14–C(l) 3.09"], "structure_Å": "C1 0.00 0.00 1.25; C2 -0.11 1.09 2.17; C3 1.02 1.52 3.07; H4 1.01 2.60 3.25; H5 2.00 1.24 2.63; H6 0.93 1.00 4.04; C7 -1.41 1.67 2.40; H8 -1.42 2.59 3.00; C9 -2.69 1.08 2.17; C10 -2.79 -0.01 1.24; C11 -3.84 1.48 3.06; H12 -3.76 0.97 4.03; H13 -4.81 1.20 2.62; H14 -3.83 2.57 3.25; Ru(s) -1.38 -0.77 0.03; Ru(s) 1.36 -0.75 0.01; Ru(s) -0.02 1.66 -0.02; Ru(s) -2.75 1.69 0.00; Ru(s) -4.17 -0.76 0.02; C(l) 0.21 4.68 1.40; C(l) -5.25 4.61 1.41"}, "run_times": ["a search for a fragment's layers with the learned potential PET-MAD (92 atoms): 2,597 s on 16 vCPUs (AMD EPYC).", "anneals by molecular dynamics, and relaxations with a learned potential, and not DFT (68 atoms): 94 s on one shared H100.", "relaxations with a learned potential, and not DFT, 2 runs (68 to 82 atoms): 1 to 2 s each on one shared H100.", "rev-vdW-DF2 relaxation of a slab in our DFT code, 9 runs (68 to 82 atoms): 43 to 467 s each on 16 vCPUs (AMD EPYC, Intel Xeon).", "rev-vdW-DF2 single point on a slab in our DFT code, with a search for lower electronic states, 4 runs (68 to 82 atoms): 57 to 420 s each on 16 vCPUs (AMD EPYC, Intel Xeon).", "a search for a fragment's poses with the learned potential PET-MAD (78 atoms): 294 s on 16 vCPUs (AMD EPYC).", "a search for a fragment's poses among spectators with the learned potential PET-MAD (82 atoms): 393 s on 16 vCPUs (Intel Xeon).", "r²SCAN+rVV10 single point on a slab in our DFT code, with a search for lower electronic states, 2 runs (68 to 82 atoms): 317 to 803 s each on 16 vCPUs (Intel Xeon).", "optB88-vdW single point on a slab in our DFT code, with a search for lower electronic states, 2 runs (68 to 82 atoms): 56 to 533 s each on 16 vCPUs (AMD EPYC, Intel Xeon).", "RPBE single point on a slab in our DFT code, with a search for lower electronic states, 2 runs (68 to 82 atoms): 46 s each on 16 vCPUs (AMD EPYC).", "rev-vdW-DF2 force constants of an adsorbate by finite differences in our DFT code, 3 runs (82 atoms): 735 to 971 s each on 16 vCPUs (AMD EPYC, Intel Xeon)."]}